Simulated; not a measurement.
{"formula": "SrSe", "space_group": "Fm-3m", "property": "the optical frequencies, with the atoms that move in each", "method": {"name": "lattice dynamics at Γ, starting from the crystal as relaxed in PBE", "program": "our DFT code", "run_in": "PBE", "as_run": ["Our DFT code calculated the vibrations at Γ by perturbation theory in PBE, for the relaxed crystal."], "in_general": "The harmonic frequencies at the zone centre of the primitive cell are calculated in the ground state's own method and magnetic order, for a metal or an insulator. They leave out the longitudinal shift, anharmonicity and the rest of the zone, so they can't show that a crystal is stable. Against 15 or more crystals' measurements, r²SCAN's and HSE06's highest frequency was typically 2 or 3% off, more if soft. Our DFT code gives the force constants, or VASP the forces on displaced atoms, from which our own scripts take them. The scripts impose the crystal's symmetry and the acoustic sum rule, and find the modes."}, "notes": ["Our DFT code calculated the vibrations at Γ by perturbation theory in PBE, for the relaxed crystal."], "structure": {"cell": {"a": 6.296}, "sites": [["Sr", "4a", 0, 0, 0], ["Se", "4b", 0.5, 0.5, 0.5]], "relaxed_in": "PBE", "starting_structure": "a measured one from the Crystallography Open Database"}, "values": {"lowest_optical_vibration_at_Γ_in_cm⁻¹": 127, "highest_vibration_at_Γ_without_the_longitudinal_shift_in_cm⁻¹": 127}, "notes_on_the_results": {"notes": ["Optical vibrations at Γ in cm⁻¹: 127 (×3). Its kinetic energy is 53% Se and 47% Sr. In a polar crystal these are the transverse frequencies.", "Each element's frequency in cm⁻¹, if one of its atoms moved in every primitive cell, all in step, with the other atoms held, as a root mean square over sites and directions: Sr 87 and Se 92. The root mean square of all the frequencies at Γ, with the three acoustic ones as zero, is 90 cm⁻¹."]}, "run_times": {"this_calculation": ["Our DFT code, PBE DFPT Γ-point phonons with their ground state (2 atoms, 6×6×6 k-mesh): 3 s on 4 vCPUs (Intel Xeon)."]}}